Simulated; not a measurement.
{"formula": "In2AsP", "space_group": "P-4m2", "property": "point defect", "of": {"defect": "interstitial P"}, "method": {"name": "HSE06 supercell at one k-point, with the atoms held where r²SCAN+rVV10 left them after a search in PBEsol, and corrected for its size", "program": "VASP 6.6.1, with our DFT code for the band gap and the permittivities, our DFT code for the step to the valence-band top, and pydefect 0.10.1 for the correction", "known_error": "This sort of defect wasn't checked systematically, but donors' levels deeper than 0.1 eV were 0.3 eV from measured ones on average, and anion vacancies' 0.5 eV. Any check of this hybrid's levels against measurement, here or in the notes, used r²SCAN's step from the supercell's highest filled level to the valence-band top. None was repeated with the hybrid's own step, which is used here. That step is calculated in our DFT code, and is taken to be the same in VASP."}, "notes": ["Charges from +1 to −3 were calculated, in a supercell of 48 atoms whose images lie 11.2 Å apart. There, at one mean-value k-point, away from Γ, VASP relaxed 17 defect structures with PBEsol, and then, with r²SCAN+rVV10, the best at each charge that the defect held. A relaxation stops, often at its first step in the second functional, once it is predicted to gain under 4 meV more in the first or 8 meV in the second, and that gain is counted. One that runs out of steps may have up to 50 meV left. The size correction (after Kumagai and Oba) uses a static permittivity of 13.9 to 14.0 by axis.", "Each charge's spin was chosen in PBEsol, at a k-point that splits degenerate levels, so a higher one may be the true one. Only its likeliest places were calculated, so a lower one may have been missed. Only the nearest neighbours are listed, so longer bonds may be left out."], "caution": "Some of these results are doubtful; see the notes after them.", "values": {"host_band_gap_eV": 0.88, "stable_charges": [1, 0], "transition_levels": [{"charges": "+1/0", "above_valence_band_eV": 0.75, "below_conduction_band_eV": 0.13}]}, "structure": {"cell": {"a": 4.231, "c": 5.98}, "sites": [["In", "2g", 0, 0.5, 0.2578], ["As", "1a", 0, 0, 0], ["P", "1c", 0.5, 0.5, 0.5]], "relaxed_in": "r²SCAN+rVV10", "starting_structure": "a calculated one from the Materials Project"}, "ground_state": {"method": "r²SCAN+rVV10", "program": "our DFT code", "energy_above_hull_meV_per_atom": 5, "magnetic_order": "none"}, "notes_on_the_results": {"notes": ["VASP then ran HSE06 on four of the defect's structures and on the perfect cell, with the atoms held. Those are the states that were stable in r²SCAN or might become so, and the hybrid hasn't tested any other charge. The valence-band top is the perfect cell's highest level, moved by HSE06's own step from its k-point to the true top, and the gap of 0.9 eV is HSE06's by our DFT code. The step from the perfect cell's highest filled level to the valence-band top is 0.16 eV, by two HSE06 runs in our DFT code on r²SCAN+rVV10's structures: the perfect supercell at its one k-point, and the crystal's own cell on a k-mesh. Having only one k-point shifts that level, usually downwards through the exact exchange, and counting the step from it cancels that error.", "As the Fermi level rises through the gap, the defect's charge goes from +1 to 0. (+1/0) lies 0.75 eV above the valence-band top and 0.13 eV below the conduction-band bottom. No negative state was found to be stable in the gap (though the crossing (0/−1) lies only 0.14 eV inside the conduction band).", "Counting from the valence-band top, the study from r²SCAN+rVV10's energies, in the same gap, has (+1/0) at 0.66 eV.", "At a charge of 0, with one unpaired electron and 71% of the atoms' spin on two P, it has 1 P at 2.13 Å and 2 In at 2.49 to 2.60 Å, and one P atom has moved 1.2 Å away from it. At a charge of +1, it has 1 P at 2.20 Å, 1 As at 2.37 Å and 1 In at 2.46 Å, and one In atom has moved 1.0 Å away from it.", "Another form of this crystal is 3 meV per atom lower, so this one may be unstable to a distortion that this supercell can't hold.", "The remaining notes are on the crystal's structure and ground state.", "At its size, the gap in r²SCAN+rVV10 is typically 20 to 40% too narrow, by our tests, and can be under half the real one."]}, "run_times": {"this_property": ["Our DFT code, r²SCAN single point, 2 runs (4 atoms): 4 s (96 k-points) and 6 s (392 k-points) on 4 vCPUs (AMD EPYC).", "Our DFT code, r²SCAN single point with band energies, 3 runs (4 atoms): from 6 s (216 k-points, bands at 3 k-points) to 10 s (216 k-points, bands at 123 k-points) on 4 vCPUs (AMD EPYC), summing to 22 s.", "Our DFT code, HSE06 single point (4 atoms, 245 k-points): 21 s on 16 vCPUs (AMD EPYC).", "Our DFT code, r²SCAN DFPT Γ-point phonons, permittivity and Born charges with their ground state (4 atoms, 392 k-points, further k-points of its own for the field's response): 32 s on 16 vCPUs (AMD EPYC).", "pydefect, finite-size charge corrections, 24 runs: 2 to 4 s each on 4 vCPUs (AMD EPYC), summing to 54 s.", "Our DFT code, HSE06 single point of the perfect supercell for the step to the valence-band top (48 atoms, 1 k-point): 8 s on 16 vCPUs (Intel Xeon).", "Our DFT code, HSE06 single point with band edges for the step to the valence-band top (4 atoms, 180 k-points): 4 s on 16 vCPUs (Intel Xeon).", "Its runs, timed or not, include those on the perfect crystal, and the semilocal search for the defect's structures."]}}